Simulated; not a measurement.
{"material": "amorphous As₃₀Ge₁₂S₃₂Te₂₆", "nominal_atomic_percent": {"As": 30.0, "Ge": 12.0, "S": 32.0, "Te": 26.0}, "how_its_cells_were_made": "A learned potential (a NEP) cooled 6 melts of about 100 atoms (starting temperature 1200 K) at 0.7 K/ps, under 0.3 GPa, and another, PET-MAD, annealed them. VASP, in r²SCAN+rVV10 without spin, then relaxed each glass's atoms and volume at 0 K. The melts were cooled under a load, which was chosen to bring six trial glasses near their measured densities. So fast a quench leaves more disorder than a real glass has, and the composition may really crystallise or unmix.", "cell": "Number 5 of 6. One cell's values scatter about the glass's.", "atoms_in_the_cell": {"As": 30, "Ge": 12, "S": 32, "Te": 26}, "structure": {"method": "A learned potential's quench, last relaxed in r²SCAN+rVV10 by our DFT code.", "cubic_cell_side_angstrom": 14.338, "positions_angstrom": {"As": [[2.82, 7.83, 8.23], [6.82, 10.11, 3.62], [13.43, 11.26, 9.96], [5.59, 4.26, 3.63], [5.83, 9.8, 0.12], [4.68, 3.38, 9.17], [0.93, 10.1, 11.23], [9.47, 10.98, 8.07], [1.39, 13.0, 7.59], [5.94, 7.59, 1.25], [2.25, 0.77, 10.67], [12.18, 4.94, 10.18], [3.25, 2.68, 1.04], [2.97, 9.18, 6.17], [12.33, 4.99, 4.41], [3.34, 14.12, 8.72], [10.84, 6.25, 0.61], [1.61, 2.83, 7.25], [0.88, 2.63, 9.62], [8.16, 13.16, 10.52], [7.25, 0.52, 13.26], [3.83, 1.81, 7.4], [3.79, 0.94, 4.2], [8.76, 5.46, 5.5], [10.71, 8.64, 1.46], [10.39, 6.34, 11.24], [0.66, 8.1, 5.43], [3.31, 3.25, 3.46], [11.85, 7.98, 7.36], [1.44, 0.24, 3.72]], "Ge": [[11.66, 2.54, 12.99], [11.19, 2.67, 9.82], [13.03, 12.69, 2.23], [5.64, 6.72, 6.31], [13.52, 0.65, 1.31], [10.47, 2.87, 6.51], [0.18, 12.54, 13.55], [8.8, 14.02, 6.07], [12.22, 10.34, 4.7], [6.27, 1.42, 1.98], [11.1, 9.36, 12.79], [9.62, 12.15, 3.19]], "S": [[14.32, 13.32, 9.32], [11.03, 12.07, 1.45], [0.24, 11.47, 1.17], [0.54, 0.38, 13.89], [9.95, 10.55, 4.71], [9.54, 11.31, 10.33], [8.88, 13.42, 12.64], [7.59, 8.14, 2.7], [10.08, 4.88, 7.36], [5.34, 4.55, 5.9], [13.01, 8.88, 3.35], [7.67, 11.72, 2.24], [13.15, 12.4, 4.43], [8.52, 1.8, 6.77], [12.04, 1.18, 11.26], [11.98, 1.91, 7.85], [0.33, 1.98, 2.74], [5.01, 7.09, 8.4], [4.52, 8.09, 4.94], [9.72, 14.22, 4.04], [10.12, 13.1, 7.61], [6.86, 2.34, 3.91], [4.69, 14.22, 2.37], [8.07, 0.55, 1.04], [5.49, 2.98, 0.59], [11.01, 3.06, 4.36], [12.67, 10.06, 6.92], [1.89, 11.86, 12.3], [12.54, 8.78, 0.09], [9.29, 9.3, 14.09], [7.78, 7.34, 6.24], [11.57, 1.54, 0.66]], "Te": [[5.76, 12.01, 11.0], [10.56, 6.96, 4.39], [6.46, 12.97, 5.98], [4.54, 10.39, 2.33], [2.71, 10.28, 9.29], [4.56, 1.82, 11.25], [8.63, 2.47, 10.15], [7.38, 8.92, 10.7], [1.48, 5.76, 4.66], [7.32, 6.06, 13.94], [11.51, 8.52, 10.06], [5.33, 7.27, 11.74], [3.71, 8.95, 13.2], [3.15, 6.52, 2.53], [12.33, 12.09, 12.18], [13.3, 4.51, 12.53], [2.39, 5.03, 0.3], [5.18, 13.14, 13.48], [2.46, 4.66, 9.76], [8.12, 6.27, 9.89], [14.16, 6.74, 7.56], [12.9, 5.21, 1.85], [9.16, 3.41, 12.79], [0.37, 0.75, 6.1], [6.76, 10.96, 7.94], [8.92, 4.75, 1.55]]}}, "density": {"method": "The volume that VASP's r²SCAN+rVV10 gave after the learned potential's quench.", "known_error": "It was about 4% under the measured density in 32 chalcogenide glasses and films.", "g_per_cm3": 4.2}, "thermal_conductivity": {"method": "Calculated by the harmonic theory of Allen and Feldman, in r²SCAN+rVV10 without spin, by our plane-wave PAW DFT code. That relaxed the cell's atoms again at its volume, to 0.003 eV/Å, and found its force constants by perturbation theory, at 300 eV and Γ. They were interpolated to 4×4×4 wavevectors, with the long-ranged forces of the Born charges. A mode's diffusivity sums its couplings to the others by the heat flux, and we gave that sum's delta function a Gaussian's standard deviation of 0.47 meV, which is four spacings of the lower half of the modes. The modes have Bose–Einstein statistics, and the structure is frozen at every temperature. Anharmonicity, the long free paths of sound waves, any electrons' heat and a film's interfaces are left out.", "known_error": "It usually reads low, and it failed its check on changes. For about 35 chalcogenide glasses and films at room temperature, it gave a median of about 0.75 of the measured value, and 0.6 to 1.15 for eight in ten. Most bulk selenides read about 0.7, as did Ge₂Sb₂Te₅, the best-measured film, while one laboratory's films and two Te-rich glasses mostly read high. It followed the changes among bulk Ge–Ga–Se glasses, but among like tellurides it did worse than assuming none. Other temperatures are unchecked, and many such glasses soften or crystallise below 600 K.", "at_300_k_w_per_m_k": 0.141, "along_x_y_and_z_at_300_k_w_per_m_k": [0.111, 0.139, 0.175], "by_temperature_w_per_m_k": {"100 K": 0.125, "150 K": 0.134, "200 K": 0.138, "250 K": 0.14, "300 K": 0.141, "400 K": 0.143, "500 K": 0.144, "600 K": 0.144}}, "dielectric_response": {"method": "Perturbation theory in r²SCAN+rVV10 by our DFT code, on one shifted k-point, with the ions' part from the harmonic modes at Γ. One soft mode can dominate that part in a cell.", "known_error": "These weren't checked against measurements, and defect levels in a quenched cell's gap can inflate them. In 99 chalcogenide cells the electronic constant was a median 6% above that of a method in VASP, and the static one 9%. In this cell, the program warned that the k-points may be too few for this response.", "electronic_dielectric_constant": 9.49, "static_dielectric_constant": 15.4, "mean_born_charges_e": {"As": 1.09, "Ge": 2.63, "S": -1.67, "Te": -0.42}}, "run_times": ["r²SCAN+rVV10 relaxation, perturbation theory with a field and Allen–Feldman sums in our DFT code (100 atoms): 919 s on 16 vCPUs (AMD EPYC)."]}